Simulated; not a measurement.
{"material": "amorphous Hf₅₄Al₄₆ oxide", "family": "amorphous high-κ oxides", "design": {"base": "Hf", "second": "Al", "second_percent": 46, "third": null, "third_percent": 0, "fourth": null, "fourth_percent": 0, "nitrogen": 0}, "nominal_atomic_percent": {"Al": 16.61, "Hf": 19.49, "O": 63.9}, "method": "One cell of this glass, which learned potentials quenched from the melt and DFT then relaxed. One cell's values scatter about the glass's. Springs kept the hot anions from pairing. So fast a quench leaves more disorder than a real glass has, and the composition may really crystallise or unmix. VASP then calculated the cells in r²SCAN+rVV10 at one k-point, without spin. A cell counts as relaxed if no force is over 0.15 eV/Å. A learned potential proposes how the ions follow a strain or a field, and directions in which it slides are pinned. That can leave one cell's modulus a fifth too high. The moduli are Voigt's averages, an upper bound. Neighbours are counted within 1.32 times the cation's usual distance to its three nearest anions, and their means are over the cations. The mean bond length averages each kind of bond's median. The formation energy is from the elements' crystals and molecules, whose runs had their own cutoff and k-meshes, with no correction. The electrons' responses are plain r²SCAN's. The spectrum is of independent electrons on a finer mesh, with the empty bands raised by HSE06's shift. Tauc's line is fitted where α is 30,000 to 200,000 per cm, and no gap is given where it ends well below the cells' lowest transitions. The index is at 633 nm, from ε∞ in a finite field, with that spectrum's dispersion.", "check_against_measurements": {"summary": "Against measurements on dense films and bulk glasses of oxides and oxynitrides, this method's mean error, and its root-mean-square error in a change, were: density 1% low and 5% (45 cases); Young's modulus 18% low and 21% (29 cases); index 1% high and 3% (34 cases); dielectric constant κ 3% low and 37% (76 cases); Tauc gap 13% low and 23% (31 cases, and 1 with no value). Over amorphous materials of all sorts, they were 1% high and 2% for 50 bond lengths, and 1% high and 13% for 53 coordination numbers. No formation energy or thermal conductivity was compared.", "properties": {"density": {"bar": "met", "least_change_taken_as_resolved": "12%"}, "Young's modulus": {"bar": "missed, with an error in a change of 21% (23% among films), against a bar of 11% and 64% for predicting no change", "least_change_taken_as_resolved": "26%"}, "refractive index": {"bar": "missed, with an error in a change of 4.1% among films, against a bar of 3.5% and 19% for predicting no change", "least_change_taken_as_resolved": "7%"}, "dielectric constant κ": {"bar": "missed, with an error in a change of 37% (45% among films), against a bar of 15% and 90% for predicting no change", "least_change_taken_as_resolved": "57%"}, "Tauc gap": {"bar": "missed, with an error in a change of 23%, against a bar of 9% and 39% for predicting no change", "least_change_taken_as_resolved": "26%"}, "mean bond length": {"bar": "missed, with an error in a change of 2.7% among films, against a bar of 2% and 22% for predicting no change", "least_change_taken_as_resolved": "4%"}, "mean coordination number": {"bar": "missed, with an error in a change of 13% (15% among films), against a bar of 10% and 69% for predicting no change", "least_change_taken_as_resolved": "17%"}}}, "atoms_in_the_cell": {"Al": 16, "Hf": 19, "O": 62}, "density_g_per_cm3": 7.297, "youngs_modulus_gpa": 175.206, "mean_coordination": 5.714, "mean_bond_length_angstrom": 1.999, "formation_energy_ev_per_atom": -3.507, "bulk_modulus_gpa": 162.11, "shear_modulus_gpa": 66.373, "failures": [], "structure_from_the_learned_potential": {"cubic_cell_side_angstrom": 10.324, "positions_angstrom": {"Al": [[5.332, 7.816, 5.796], [9.213, 9.659, 3.46], [8.003, 3.002, 6.342], [1.957, 2.885, 2.141], [9.129, 4.707, 0.978], [8.291, 7.604, 5.04], [1.2, 0.926, 4.412], [0.195, 1.705, 8.864], [0.46, 3.554, 6.059], [7.0, 8.914, 0.504], [4.806, 1.721, 2.06], [4.414, 5.145, 7.409], [8.984, 1.336, 1.123], [5.943, 5.203, 10.136], [8.638, 3.856, 8.784], [3.731, 9.272, 3.192]], "Hf": [[1.696, 9.032, 7.924], [7.341, 6.871, 8.421], [6.845, 1.471, 9.302], [10.19, 7.975, 0.228], [5.989, 6.689, 3.036], [4.063, 7.929, 0.123], [5.008, 3.647, 4.412], [2.714, 6.638, 4.929], [1.592, 0.043, 1.447], [3.3, 2.008, 6.793], [6.282, 0.54, 4.505], [3.081, 5.352, 1.931], [1.496, 5.146, 9.363], [0.054, 6.025, 3.434], [4.993, 9.75, 7.878], [7.964, 3.432, 3.432], [3.693, 2.795, 9.878], [8.766, 10.153, 6.58], [10.295, 6.37, 6.785]], "O": [[1.621, 2.238, 5.581], [6.049, 7.961, 7.455], [4.039, 3.889, 6.246], [2.178, 3.823, 0.57], [7.198, 3.058, 7.961], [7.792, 9.369, 4.777], [3.968, 5.377, 3.906], [10.184, 9.321, 1.803], [9.341, 3.375, 4.985], [9.463, 7.895, 3.702], [9.155, 6.053, 5.193], [2.566, 6.473, 0.209], [2.007, 2.156, 8.558], [5.482, 9.473, 9.931], [7.679, 4.857, 10.191], [3.683, 3.028, 2.824], [3.551, 8.354, 8.516], [6.63, 6.988, 4.944], [0.053, 0.084, 7.881], [0.339, 1.21, 0.312], [4.453, 6.86, 1.827], [0.96, 1.632, 2.809], [1.331, 4.447, 2.735], [5.496, 2.068, 0.436], [10.216, 6.247, 1.119], [8.658, 5.46, 7.79], [1.151, 5.344, 5.167], [2.269, 10.058, 3.674], [6.191, 2.25, 3.228], [6.825, 3.824, 5.284], [8.81, 3.04, 1.622], [6.3, 4.735, 2.944], [8.77, 8.044, 6.815], [7.11, 0.047, 7.917], [10.095, 4.231, 9.816], [0.976, 4.73, 7.426], [4.148, 6.575, 6.406], [4.322, 7.961, 4.218], [3.072, 1.488, 1.066], [8.32, 8.073, 9.819], [1.937, 6.929, 3.1], [3.236, 9.098, 1.503], [4.599, 4.458, 0.588], [5.872, 5.339, 8.333], [3.009, 10.306, 7.043], [5.982, 6.999, 10.139], [7.719, 0.222, 0.435], [10.145, 0.005, 4.969], [1.429, 9.191, 9.981], [0.591, 7.088, 8.733], [4.721, 1.562, 8.336], [1.48, 7.777, 6.308], [9.702, 2.773, 7.384], [4.684, 1.703, 5.277], [5.013, 0.118, 2.899], [3.327, 4.493, 8.637], [8.491, 0.838, 2.868], [6.959, 8.12, 2.082], [8.718, 5.181, 2.698], [8.741, 2.111, 9.569], [5.326, 9.62, 5.841], [7.704, 1.364, 5.736]]}}, "structure_relaxed_by_dft": {"cubic_cell_side_angstrom": 10.309, "positions_angstrom": {"Al": [[5.333, 7.799, 5.789], [9.203, 9.624, 3.461], [7.992, 3.002, 6.333], [1.942, 2.87, 2.13], [9.12, 4.691, 0.974], [8.282, 7.579, 5.047], [1.195, 0.919, 4.412], [0.188, 1.706, 8.862], [0.462, 3.541, 6.057], [6.988, 8.898, 0.495], [4.803, 1.732, 2.059], [4.404, 5.147, 7.402], [8.957, 1.333, 1.134], [5.939, 5.204, 10.129], [8.617, 3.84, 8.771], [3.739, 9.269, 3.186]], "Hf": [[1.698, 9.023, 7.912], [7.346, 6.861, 8.404], [6.826, 1.455, 9.288], [10.182, 7.961, 0.227], [5.97, 6.698, 3.035], [4.061, 7.919, 0.121], [4.992, 3.654, 4.403], [2.7, 6.657, 4.913], [1.595, 0.036, 1.448], [3.309, 2.01, 6.77], [6.3, 0.537, 4.478], [3.078, 5.334, 1.927], [1.486, 5.137, 9.359], [0.055, 6.001, 3.43], [4.979, 9.734, 7.848], [7.935, 3.47, 3.435], [3.685, 2.786, 9.858], [8.75, 10.139, 6.584], [10.293, 6.358, 6.778]], "O": [[1.62, 2.227, 5.576], [6.039, 7.949, 7.447], [4.039, 3.892, 6.239], [2.168, 3.817, 0.568], [7.177, 3.047, 7.949], [7.785, 9.342, 4.793], [3.943, 5.373, 3.9], [10.176, 9.288, 1.81], [9.336, 3.385, 4.976], [9.45, 7.869, 3.706], [9.146, 6.029, 5.189], [2.565, 6.469, 0.201], [2.002, 2.153, 8.554], [5.479, 9.474, 9.901], [7.671, 4.853, 10.176], [3.673, 3.034, 2.817], [3.542, 8.345, 8.498], [6.626, 6.962, 4.942], [0.053, 0.084, 7.876], [0.334, 1.207, 0.324], [4.443, 6.84, 1.815], [0.949, 1.619, 2.81], [1.307, 4.43, 2.727], [5.483, 2.066, 0.434], [10.222, 6.216, 1.09], [8.653, 5.439, 7.786], [1.167, 5.339, 5.164], [2.279, 10.045, 3.68], [6.183, 2.262, 3.219], [6.817, 3.828, 5.276], [8.798, 3.035, 1.638], [6.267, 4.739, 2.943], [8.758, 8.016, 6.819], [7.105, 0.043, 7.892], [10.079, 4.202, 9.798], [0.968, 4.71, 7.419], [4.136, 6.573, 6.393], [4.337, 7.945, 4.189], [3.056, 1.495, 1.075], [8.315, 8.063, 9.805], [1.922, 6.923, 3.081], [3.245, 9.088, 1.501], [4.587, 4.457, 0.577], [5.864, 5.34, 8.324], [3.007, 10.296, 7.027], [5.987, 7.004, 10.132], [7.707, 0.217, 0.43], [10.131, 10.304, 4.963], [1.436, 9.184, 9.969], [0.596, 7.083, 8.718], [4.714, 1.56, 8.318], [1.479, 7.774, 6.293], [9.679, 2.758, 7.373], [4.686, 1.703, 5.264], [5.01, 0.132, 2.888], [3.316, 4.487, 8.622], [8.452, 0.8, 2.866], [6.937, 8.137, 2.091], [8.682, 5.205, 2.672], [8.722, 2.101, 9.564], [5.319, 9.6, 5.812], [7.697, 1.367, 5.721]]}}, "run_times": ["melt and quench on the learned potential PET-MAD-S 1.6 (with VASP's single points, to correct its pressure), 5 runs (97 atoms): 5,358 to 7,138 s each on 4 vCPUs (AMD EPYC, Intel Xeon).", "r²SCAN+rVV10 relaxation in VASP, 6 runs (97 atoms): 229 to 398 s each on 16 vCPUs (AMD EPYC, Intel Xeon).", "r²SCAN response to a field in VASP, 4 runs (97 atoms): 876 to 1,754 s each on 16 vCPUs (AMD EPYC, Intel Xeon).", "r²SCAN+rVV10 force constants in VASP, 4 runs (97 atoms): 421 to 874 s each on 16 vCPUs (AMD EPYC, Intel Xeon).", "r²SCAN+rVV10 elastic constants in VASP, 6 runs (97 atoms): 672 to 1,707 s each on 16 vCPUs (AMD EPYC, Intel Xeon).", "HSE06 levels in VASP, 4 runs (97 atoms): 92 to 230 s each on 16 vCPUs (AMD EPYC, Intel Xeon).", "r²SCAN optical spectrum in VASP, 4 runs (97 atoms): 379 to 540 s each on 16 vCPUs (AMD EPYC, Intel Xeon).", "melt and quench on the learned potential PET-MAD-S 1.6 (97 atoms): 4,944 s on 4 vCPUs (AMD EPYC)."]}